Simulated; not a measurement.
{"formula": "V2Ni3Ga", "space_group": "Cmmm", "property": "magnetic moments under pressure", "method": {"name": "r²SCAN, from cells of slightly less and more volume with the shape and atoms relaxed, at 0 K", "program": "dft", "known_error": "In our tests of r²SCAN on three strongly magnetic metals, the net moment's fall with pressure was within 12% of the measured one in two of them, but three times too small in YFe₂, and in 29 crystals whose d ln m/d ln V was 1 or more, another meta-GGA found no magnetic order in half, and typically differed by a factor of two in the rest."}, "notes": ["r²SCAN can give V, Cr or Mn moments that are too large, or that the real metal lacks, and may then make it far too soft. In one test, on ten metals in which a third or more of the atoms were of those elements and had at least 1 μB, three bulk moduli were 24 to 43% below the measured ones, and the rest within 18%.", "The remaining notes are on the crystal's structure and ground state.", "r²SCAN can give a metal moments that are too large, or that the real one lacks, and can choose the wrong order."], "structure": {"cell": {"a": 3.811, "b": 11.184, "c": 3.409}, "sites": [["V", "4i", 0, 0.3305, 0], ["Ni", "2c", 0.5, 0, 0.5], ["Ni", "4j", 0, 0.1678, 0.5], ["Ga", "2a", 0, 0, 0]], "relaxed_in": "r²SCAN", "starting_structure": "a calculated one from the Alexandria database"}, "values": {"log_moment_slope_with_log_volume": 1.81, "hydrostatic_bulk_modulus_GPa": 181}, "ground_state": {"method": "r²SCAN", "program": "dft", "energy_above_hull_meV_per_atom": 69, "magnetic_order": "ferromagnetic"}, "notes_on_the_results": {"notes": ["With 2% less and more volume (steps of 0.02 in ln V), and the shape and atoms relaxed, in the same magnetic order, the pressure changes by +3.73 and −3.52 GPa, which is a bulk modulus of 181 GPa. Each 1% of volume changes a by 0.46%, b by 0.49% and c by 0.05%.", "The integral of the spin density's size, which is 0.77 μB per atom, changes by −4.00% when squeezed and by +3.23% when stretched, so d ln m/d ln V is 1.81. The net moment changes by −0.178 and +0.140 μB per formula unit."]}, "run_times": {"this_property": ["r²SCAN relaxation in a fixed cell, 8 runs (6 atoms, 1,200 k-points, spin-polarised): from 11 s (1 step) to 22 s (3 steps) on 16 vCPUs (AMD EPYC), summing to 1.9 min."]}}